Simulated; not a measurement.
{"material": "amorphous Ge₂₉Ga₁₄Se₄₀Te₁₇", "nominal_atomic_percent": {"Ga": 14.0, "Ge": 29.0, "Se": 40.0, "Te": 17.0}, "how_its_cells_were_made": "A learned potential (a NEP) cooled 6 melts of about 100 atoms (starting temperature 1200 K) at 0.7 K/ps, under 0.3 GPa, and another, PET-MAD, annealed them. VASP, in r²SCAN+rVV10 without spin, then relaxed each glass's atoms and volume at 0 K. The melts were cooled under a load, which was chosen to bring six trial glasses near their measured densities. So fast a quench leaves more disorder than a real glass has, and the composition may really crystallise or unmix.", "cell": "Number 4 of 6. One cell's values scatter about the glass's.", "atoms_in_the_cell": {"Ga": 14, "Ge": 29, "Se": 40, "Te": 17}, "structure": {"method": "A learned potential's quench, last relaxed in r²SCAN+rVV10 by our DFT code.", "cubic_cell_side_angstrom": 14.219, "positions_angstrom": {"Ga": [[5.45, 5.87, 3.04], [8.94, 7.11, 2.14], [13.28, 0.9, 8.86], [6.03, 12.97, 5.52], [6.05, 2.66, 5.06], [6.26, 6.57, 13.46], [5.87, 12.15, 13.07], [1.19, 11.88, 9.06], [12.77, 13.29, 1.43], [11.36, 7.95, 0.42], [2.42, 12.92, 12.19], [3.08, 2.58, 3.15], [13.89, 6.39, 12.9], [4.83, 9.07, 4.64]], "Ge": [[11.43, 12.08, 8.11], [7.51, 7.63, 9.7], [8.33, 10.8, 7.16], [8.49, 0.52, 7.04], [0.64, 4.28, 10.51], [5.05, 2.34, 12.11], [1.76, 10.93, 4.18], [2.38, 1.25, 8.8], [11.67, 5.61, 3.99], [10.92, 8.64, 8.68], [11.66, 2.22, 2.18], [13.06, 11.11, 6.35], [4.16, 13.54, 2.72], [10.26, 0.03, 13.86], [10.06, 1.07, 9.19], [1.58, 8.49, 6.62], [5.49, 11.48, 2.27], [12.28, 8.09, 10.8], [3.35, 4.47, 13.61], [7.97, 4.07, 10.82], [5.19, 9.95, 10.54], [14.01, 9.87, 13.28], [8.57, 4.46, 4.74], [3.63, 7.0, 10.6], [4.93, 4.07, 8.58], [1.94, 13.86, 1.72], [8.72, 14.14, 11.85], [2.26, 5.2, 5.39], [9.76, 13.45, 2.91]], "Se": [[0.63, 1.72, 10.54], [11.72, 2.32, 7.88], [11.93, 5.87, 11.53], [10.25, 9.11, 2.18], [10.71, 12.14, 0.85], [3.2, 4.38, 10.54], [6.42, 9.23, 8.32], [0.36, 12.13, 11.26], [3.78, 13.91, 10.37], [3.36, 10.06, 6.33], [0.13, 9.87, 8.12], [6.55, 7.47, 1.57], [6.79, 11.71, 10.95], [6.88, 12.87, 7.78], [12.1, 0.06, 3.54], [6.66, 10.83, 4.34], [0.74, 13.84, 7.59], [1.02, 1.37, 3.08], [3.67, 11.2, 13.23], [0.79, 4.31, 13.15], [11.77, 13.55, 10.01], [4.91, 1.47, 2.08], [7.15, 11.18, 0.68], [7.43, 3.86, 6.72], [9.74, 10.69, 9.36], [7.27, 0.59, 4.55], [11.49, 9.54, 12.6], [3.68, 2.9, 5.52], [5.87, 5.94, 10.09], [6.93, 3.89, 3.06], [6.38, 2.33, 9.88], [10.61, 3.3, 4.49], [10.17, 13.01, 6.32], [0.53, 11.92, 1.64], [13.77, 7.71, 0.69], [9.35, 1.37, 1.52], [3.74, 13.37, 5.06], [3.85, 6.95, 13.24], [5.43, 6.87, 5.21], [9.28, 6.69, 4.56]], "Te": [[12.77, 0.85, 13.73], [9.51, 6.45, 8.55], [2.12, 6.37, 7.94], [0.69, 8.22, 11.18], [3.05, 5.07, 2.16], [7.69, 8.37, 12.2], [12.8, 5.91, 6.45], [2.18, 0.81, 13.66], [10.15, 5.64, 0.4], [6.94, 4.04, 13.39], [9.98, 2.37, 11.58], [3.78, 11.87, 8.76], [3.54, 9.67, 2.41], [6.59, 0.45, 13.45], [11.33, 9.08, 6.16], [0.06, 3.64, 5.77], [0.57, 8.41, 4.26]]}}, "density": {"method": "The volume that VASP's r²SCAN+rVV10 gave after the learned potential's quench.", "known_error": "It was about 4% under the measured density in 32 chalcogenide glasses and films.", "g_per_cm3": 4.86}, "thermal_conductivity": {"method": "Calculated by the harmonic theory of Allen and Feldman, in r²SCAN+rVV10 without spin, by our plane-wave PAW DFT code. That relaxed the cell's atoms again at its volume, to 0.003 eV/Å, and found its force constants by perturbation theory, at 420 eV and Γ. They were interpolated to 4×4×4 wavevectors, with the long-ranged forces of the Born charges. A mode's diffusivity sums its couplings to the others by the heat flux, and we gave that sum's delta function a Gaussian's standard deviation of 0.42 meV, which is four spacings of the lower half of the modes. The modes have Bose–Einstein statistics, and the structure is frozen at every temperature. Anharmonicity, the long free paths of sound waves, any electrons' heat and a film's interfaces are left out.", "known_error": "It usually reads low, and it failed its check on changes. For about 35 chalcogenide glasses and films at room temperature, it gave a median of about 0.75 of the measured value, and 0.6 to 1.15 for eight in ten. Most bulk selenides read about 0.7, as did Ge₂Sb₂Te₅, the best-measured film, while one laboratory's films and two Te-rich glasses mostly read high. It followed the changes among bulk Ge–Ga–Se glasses, but among like tellurides it did worse than assuming none. Other temperatures are unchecked, and many such glasses soften or crystallise below 600 K.", "at_300_k_w_per_m_k": 0.161, "along_x_y_and_z_at_300_k_w_per_m_k": [0.186, 0.149, 0.149], "by_temperature_w_per_m_k": {"100 K": 0.143, "150 K": 0.153, "200 K": 0.158, "250 K": 0.16, "300 K": 0.161, "400 K": 0.163, "500 K": 0.163, "600 K": 0.164}}, "dielectric_response": {"method": "Perturbation theory in r²SCAN+rVV10 by our DFT code, on one shifted k-point, with the ions' part from the harmonic modes at Γ. One soft mode can dominate that part in a cell.", "known_error": "These weren't checked against measurements, and defect levels in a quenched cell's gap can inflate them. In 99 chalcogenide cells the electronic constant was a median 6% above that of a method in VASP, and the static one 9%. In this cell, the program warned that the k-points may be too few for this response.", "electronic_dielectric_constant": 9.7, "static_dielectric_constant": 17.3, "mean_born_charges_e": {"Ga": 2.43, "Ge": 2.15, "Se": -1.89, "Te": -1.23}}, "run_times": ["r²SCAN+rVV10 relaxation, perturbation theory with a field and Allen–Feldman sums in our DFT code (100 atoms): 3,417 s on 16 vCPUs (AMD EPYC)."]}